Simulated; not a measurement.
{"formula": "Bi6IrO12", "space_group": "R-3", "property": "relaxed structure and formation energy", "method": {"name": "r²SCAN", "program": "dft", "known_error": "On oxides and halides in our tests, it missed measured formation enthalpies by 0.07 eV per atom and volumes by 1% on average. Its competing phases and elements may have used any of our builds. Put on one zero, their energies agreed within 0.13 meV per atom in nine of ten, but about one magnetic run in fifty ended in another state."}, "notes": ["A learned potential took the relaxation's first steps, and DFT finished it. No distortion of lower symmetry was looked for, except any that an order of spins or orbitals brings, so the crystal may be unstable against one.", "The values with spin–orbit coupling rest on a further run, with no atom moved and the spins started along c. All the others leave it out. In our tests on four compounds of Pb, formation energies lay 0.12 eV per atom below measured enthalpies on average without the coupling, and 0.03 below with it.", "The hull is built from a list of measured and predicted phases of these elements, in the same method. Most of those were relaxed by a learned potential and then loosely by DFT, which in a few left the potential's cell as it was.", "In our tests the cohesive energies of 22 transition metals missed by 0.4 eV per atom on average, and a compound carries its elements' errors in proportion.", "Without spin–orbit coupling, which lowers free atoms of Tl, Pb, Bi and Po, the cohesive energy is too high.", "A label such as O1 counts that element's sites, in the structure's order.", "The formation energy is relative to rhombohedral Bi, fcc Ir and O₂ molecules.", "Our list of phases has no other structure of this formula, so none was compared.", "Its gap is called direct or indirect in the zone of the magnetic cell, which is twice as large as the crystal's primitive cell and folds its bands.", "With spin–orbit coupling a gap in r²SCAN is usually too narrow, so it needn't be nearer the real one than the gap without.", "The magnetic orders were compared without spin–orbit coupling, which is strong on Ir, and can change which is lowest.", "r²SCAN can choose the wrong magnetic order, or give one to a crystal that really has none."], "caution": "Some of these results are doubtful; see the notes after them.", "values": {"formation_energy_eV_per_atom": -1.177, "energy_above_hull_meV_per_atom": 17, "cohesive_energy_eV_per_atom": 4.07, "band_gap_eV": 0.63, "gap_is_direct": false, "least_direct_gap_eV": 0.71, "density_g_per_cm3": 9.44, "volume_Å3_per_atom": 15.17, "magnetic_order": "antiferromagnetic", "kind_of_order_is_decided_in_this_method": true, "net_moment_μB_per_formula_unit": 0.0, "formation_energy_with_spin_orbit_eV_per_atom": -1.036, "band_gap_with_spin_orbit_eV": 0.5, "dimensions_of_bonding": 3, "is_polar": false, "nearest_neighbours_Å": {"Ir–O": 1.95, "Bi–O": 2.17}, "neighbours": {"Bi": "7 O (3 at 2.17 to 2.23 and 4 at 2.54 to 2.85 Å)", "Ir": "6 O at 1.95 Å [IrO₆ octahedron]", "O1": "4 Bi (2 at 2.17 to 2.18 and 2 at 2.54 to 2.64 Å, the nearest two 131° apart)", "O2": "1 Ir at 1.95 Å and 3 Bi (1 at 2.23, 1 at 2.78 and 1 at 2.85 Å)"}, "shortest_distances_of_other_pairs_Å": {"Bi–Bi": 3.74, "Bi–Ir": 3.88}, "lowest_mixture_of_other_formulas": [{"formula": "Bi3IrO7", "space_group": "P-1", "share_of_atoms": 0.579, "formation_energy_eV_per_atom": -1.172, "structure_is_by_analogy": true}, {"formula": "Bi4O7", "space_group": "P-1", "share_of_atoms": 0.289, "formation_energy_eV_per_atom": -1.197, "structure_is_from": "the Materials Project"}, {"formula": "Bi2O3", "space_group": "P2_1/c", "share_of_atoms": 0.132, "formation_energy_eV_per_atom": -1.284, "structure_is_from": "the Materials Project"}], "energy_above_that_mixture_meV_per_atom": 17}, "structure": {"cell": {"a": 10.344, "c": 9.329}, "sites": [["Bi", "18f", 0.0484, 0.2416, 0.6583], ["Ir", "3a", 0, 0, 0], ["O", "18f", 0.0399, 0.2027, 0.3888], ["O", "18f", 0.0452, 0.1748, 0.8856]], "relaxed_in": "r²SCAN", "before_relaxation": {"source": "a calculated one from the Alexandria database", "space_group": "R-3", "cell": {"a": 10.3, "c": 9.475}, "sites": [["Bi", "18f", 0.0481, 0.2497, 0.6546], ["Ir", "3a", 0, 0, 0], ["O", "18f", 0.0399, 0.2125, 0.3947], ["O", "18f", 0.043, 0.18, 0.8886]]}}, "notes_on_the_results": {"notes": ["Through its 7 O, Bi shares edges with 8 Bi and 1 Ir, and corners with 2 Bi and 1 Ir. Through its 6 O, Ir shares edges with 6 Bi, and corners with 6 Bi.", "The relaxed crystal is itself among the listed phases, one from Alexandria.", "Spin–orbit coupling changes the gap by at most a third, and on average narrows the direct gaps by under a third of the least one, so the bands are taken not to be inverted by it. Its band edges weren't searched for again with spin–orbit coupling, so its gap with that may be too wide.", "Without a U, the gap in r²SCAN of a compound with moments on an open d shell can be several times too narrow."]}, "run_times": {"relaxation_and_ground_state": ["The learned potential PET-MAD, first guess at the structure, which DFT may not use (19 atoms): 13 s on 4 vCPUs (AMD EPYC).", "r²SCAN single point, 2 runs (19 atoms): 7 s (81 k-points, light settings) and 16 s (54 k-points, spin-polarised) on 4 vCPUs (AMD EPYC).", "r²SCAN single point, 8 runs (spin-polarised): from 7 s (19 atoms, 80 k-points, light settings) to 28 s (38 atoms, 64 k-points, light settings) on 16 vCPUs (AMD EPYC), summing to 95 s.", "r²SCAN relaxation, 5 runs (spin-polarised): from 13 s (19 atoms, 81 k-points, 3 steps) to 32 s (38 atoms, 50 k-points, 8 steps) on 16 vCPUs (AMD EPYC), summing to 95 s.", "r²SCAN single point with band energies, 4 runs (38 atoms, spin-polarised): from 16 s (3×3×3 k-mesh, bands at 9 k-points) to 55 s (81 k-points, bands at 72 k-points) on 16 vCPUs (AMD EPYC), summing to 2.5 min.", "r²SCAN+SOC single point with band energies (38 atoms, 3×3×3 k-mesh, bands at 9 k-points): 4.4 min on 16 vCPUs (AMD EPYC).", "Together these used 2.7 vCPU-hours."]}}